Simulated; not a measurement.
{"formula": "TiWN2", "space_group": "P4/mmm", "property": "dilute substitutional solute", "of": {"solute": "Ag"}, "method": {"name": "r²SCAN supercell, relaxed in a fixed cell and corrected for its strain", "program": "dft", "known_error": "In pure non-magnetic metals, plain r²SCAN missed 22 measured heats of solution by 0.13 eV on average and up to 0.5, 32 changes of volume by 0.6 Å³ and up to 3.8, with transition metals' the worst, and 18 bindings with a vacancy by 0.07 eV and up to 0.2, and all three heats at saturation were 0.3 to 0.7 eV too high; no compound was checked."}, "notes": ["One atom of Ag took the place of one of W or Ti or N in a supercell of 72 atoms that repeats every 9.6 Å, and the atoms were relaxed in the fixed cell. Each of four unlike sites was calculated.", "No site between the atoms was calculated. Each relaxation kept its starting symmetry, so a lower form with less would have been missed. Zero-point motion and the entropy of vibrations are left out.", "An element's sites are numbered in the order in which the structure lists them.", "The values leave out spin–orbit coupling."], "structure": {"cell": {"a": 3.027, "c": 4.275}, "sites": [["Ti", "1a", 0, 0, 0], ["W", "1d", 0.5, 0.5, 0.5], ["N", "1b", 0, 0, 0.5], ["N", "1c", 0.5, 0.5, 0]], "relaxed_in": "r²SCAN", "starting_structure": "an ordered model of a disordered alloy, made by putting other elements into a structure from the Materials Project or the Crystallography Open Database and relaxing it with the learned potential PET-OMat"}, "values": {"heat_of_solution_from_its_element_eV": null, "heat_of_solution_at_saturation_eV": null, "change_of_volume_Å3_per_solute_atom": null}, "ground_state": {"method": "r²SCAN", "program": "dft", "energy_above_hull_meV_per_atom": 317, "magnetic_order": "none"}, "notes_on_the_results": {"notes": ["With the Ag on W, a check fails. The crystal itself has a lower form, into which the defect lets it relax. With the atom put back, the supercell of 72 atoms relaxes to 78 meV per atom under the crystal, or 5.60 eV in all. There W has moved furthest, by 0.27 Å, and to within 0.1 Å the space group is P-1. The electrons or holes that it frees crowd the bands of so small a supercell, which can make its energy far too high. So the numbers below are only as calculated, and none counts as a value.", "Its heat of solution on W is 1.56 eV, counted from fcc Ag (space group Fm-3m). By these energies the host can't form from its gas at 1000 K and 1 bar, so that is in the growth that needs the least of it, with a chemical potential, counted from the element at 0 K, of 0.00 eV for W, in equilibrium with elemental W and solid TiN from the Materials Project. It would be 2.93 eV on Ti, 6.46 eV on N1 and 7.04 eV on N2. None of the compounds of Ag that were calculated would form first in that growth, so the heat at saturation is the same. The higher that is, the less dissolves. The host lies 317 meV per atom above its competing phases, which set the chemical potentials. Its own atoms' are on average that much higher, and one element's may be several times that, which would shift the heats.", "Relaxing moves the nearest atoms: 6 N by 0.08 to 0.20 Å outwards. By the cell's stress and the host's bulk modulus, each atom of Ag would swell the crystal by 5.3 Å³, or 54% of a mean atom's volume. For the fixed cell's strain, 0.03 eV has been taken off its energy there. The Ag has next to no moment.", "With the Ag on Ti, a check fails. The crystal itself has a lower form, into which the defect lets it relax. With the atom put back, the supercell of 72 atoms relaxes to 78 meV per atom under the crystal, or 5.64 eV in all. There W has moved furthest, by 0.25 Å, and to within 0.1 Å the space group is P-1. The electrons or holes that it frees crowd the bands of so small a supercell, which can make its energy far too high. With the Ag on N1, a check fails. The crystal itself has a lower form, into which the defect lets it relax. With the atom put back, the supercell of 72 atoms relaxes to 78 meV per atom under the crystal, or 5.64 eV in all. There W has moved furthest, by 0.25 Å, and to within 0.1 Å the space group is P-1. With the Ag on N2, a check fails. The crystal itself has a lower form, into which the defect lets it relax. With the atom put back, the supercell of 72 atoms relaxes to 78 meV per atom under the crystal, or 5.64 eV in all. There W has moved furthest, by 0.25 Å, and to within 0.1 Å the space group is P-1. That bears on no value, but does on any figure above for that site or pair."]}, "run_times": {"this_property": ["Choice of a supercell: 3 s on 16 vCPUs (Intel Xeon).", "r²SCAN single point, 15 runs: from 20 s (4 atoms, 3,888 k-points) to 4.0 min (72 atoms, 6×6×6 k-mesh) on 16 vCPUs, summing to 29 min.", "r²SCAN relaxation in a fixed cell, 8 runs (72 atoms, 3×3×3 k-mesh): from 59 s (8 steps) to 1.8 min (12 steps) on 16 vCPUs (AMD EPYC), summing to 11 min.", "Together these used 11 vCPU-hours.", "Its runs, timed or not, include those on the perfect crystal, but not any shared ones behind its elements' energies and its competing phases."]}}